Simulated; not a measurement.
{"formula": "La2Ni4InSi3", "space_group": "P-4m2", "property": "electric field gradients and quadrupole couplings", "method": {"name": "r²SCAN", "program": "our DFT code", "known_error": "In our tests on 74 crystals, 83 quadrupole couplings of various elements lay typically 10% from the measured ones, and within 25% four times in five, though small ones can be far off."}, "notes": ["The gradients are for atoms at rest. Vzz is the tensor's principal value of largest size. A coupling is the size of eQVzz/h, for the isotope's tabulated quadrupole moment Q (Stone, IAEA, INDC(NDS)-0833, 2021). A site's number counts its element's sites in the structure's order.", "Spin–orbit coupling is left out, which can move the gradients at and beside In. In our tests it moved some heavy elements' by next to nothing, and Bi's in Bi₂Se₃ by over half."], "caution": "Some of these results are doubtful; see the notes after them.", "structure": {"cell": {"a": 4.167, "c": 9.844}, "sites": [["La", "2g", 0, 0.5, 0.2385], ["Ni", "1a", 0, 0, 0], ["Ni", "1b", 0.5, 0.5, 0], ["Ni", "2g", 0, 0.5, 0.6457], ["In", "1c", 0.5, 0.5, 0.5], ["Si", "1d", 0, 0, 0.5], ["Si", "2g", 0, 0.5, 0.8844]], "relaxed_in": "r²SCAN", "starting_structure": "a guess, made by putting other elements into a known structure and scaling its cell"}, "values": {"sites": {"La": {"Vzz_1e21_V_per_m2": 7.15, "asymmetry": 0.33, "isotope": "139La", "quadrupole_coupling_size_MHz": 35.6, "highest_NQR_line_MHz": 7.54}, "Ni1": {"Vzz_1e21_V_per_m2": 0.69, "asymmetry": 0.0, "isotope": "61Ni", "quadrupole_coupling_size_MHz": 2.71, "highest_NQR_line_MHz": 1.35}, "Ni2": {"Vzz_1e21_V_per_m2": 1.0, "asymmetry": 0.0, "isotope": "61Ni", "quadrupole_coupling_size_MHz": 3.93, "highest_NQR_line_MHz": 1.97}, "Ni3": {"Vzz_1e21_V_per_m2": 1.63, "asymmetry": 0.57, "isotope": "61Ni", "quadrupole_coupling_size_MHz": 6.4, "highest_NQR_line_MHz": 3.36}, "In": {"Vzz_1e21_V_per_m2": -9.41, "asymmetry": 0.0, "Vzz_axis": "along c", "isotope": "115In", "quadrupole_coupling_size_MHz": 176, "highest_NQR_line_MHz": 29.3}, "Si1": {"Vzz_1e21_V_per_m2": -2.59, "asymmetry": 0.0}, "Si2": {"Vzz_1e21_V_per_m2": -0.18, "asymmetry": 0.14}}}, "ground_state": {"method": "r²SCAN", "program": "our DFT code", "energy_above_hull_meV_per_atom": 70, "magnetic_order": "none"}, "notes_on_the_results": {"notes": ["By Löwdin's projections, In's p orbital along the axis of Vzz holds 0.87 electrons, and the two across it 0.72 each on average. These counts move charge from anions to cations, so they compare only between sites with like neighbours, and to about 0.03 electron. In our tests an imbalance of under 0.2 electron followed the gradient poorly.", "The gradient at Ni1, Ni2 and Ni3 is less sure than the known error says. In our repeats of gradients over 0.3 × 10²¹ V/m² that passed our other checks, our DFT code's and VASP's sizes differed by over a quarter at 17 of 48 sites of Ni and 12 of 44 of Ir, against 4% of all others.", "At La, Ni1, Ni2, Ni3, Si1 and Si2, a coarser mesh of k-points may change the gradient by up to a quarter, or by 0.04 × 10²¹ V/m² where it is small."]}, "run_times": {"this_property": ["Our DFT code, r²SCAN single point with electric field gradients, 2 runs (10 atoms): 20 s (1,152 k-points) and 33 s (2,352 k-points) on 16 vCPUs (AMD EPYC).", "Our DFT code, r²SCAN single point (10 atoms, 576 k-points): 58 s on 4 vCPUs (AMD EPYC).", "Together these used 18 vCPU-minutes."]}}